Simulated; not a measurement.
{"material": "amorphous SiO₂/largely crystalline HfO₂ with an oxide layer of Bi, at 10.9×10¹⁴ cations/cm²", "family": "thinner and thicker dipole layers between amorphous silica and largely crystalline hafnia", "design": {"dopant": "Bi", "codopant": null, "share": 50, "cations": 12}, "added_cations_1e14_per_cm2": {"Bi": 10.88}, "method": "Learned potentials made this structure. NEP89 quenched the two films, and PET-MAD relaxed them, and then, with every mass set to 25 u, melted the middle of the stack at 5000 K, held it at 3200 K for 4.5 ps, cooled it to 1400 K in 9 ps and then to 100 K, and relaxed it. r²SCAN at 500 eV (PAW, Γ point, dipole correction) then relaxed it for up to 12 steps, towards 0.12 eV/Å. Atoms tagged 0 stayed where the potentials put them, and those tagged 2 moved as one body. The undoped stacks' and crystalline oxides' values were calculated beforehand in the DFT code, with the same PAW files. A threshold shift is the vacuum step of a blank, which is the same stack with a layer of HfO₂, less this stack's. The blank's layer has as many cations as this one. What HSE06 adds to the blank is taken from a blank with eight. No cell was tested for whether bonds still join the silica to the hafnia.", "check_against_measurements": "At this dose the method failed its check. With La, Al and Y, mean shifts from the blank were 0.37 V off, where predicting no shift gives 0.29, though the three came out in the measured order. From the stack with no layer, which wasn't the check's zero, they were 0.20 V off. The measured values were interpolated or scaled from other doses, and the other elements and quantities are unchecked at this one. No measured shift was compared for Bi.", "limits": "There is no silicon channel, gate metal or fixed charge, and the layer was put at the interface by hand. The potentials have no explicit long-range electrostatics. PET-MAD's energies favour large dipoles more than r²SCAN's do, so it probably exaggerates differences between layers. The slab's free faces can set its gap. The melt's height is fixed by an assumed volume for each oxide, which the added thickness mostly repeats.", "note": "This is one small glass. Its step scatters from glass to glass by 0.6 to 1.2 V, depending on the layer, so only the mean of many is a prediction. A state's shares are as the DFT code divides it among the atoms, and another division would give other shares.", "zero_of_the_shifts": "The blank only adds HfO₂ to HfO₂, which should shift nothing, yet its vacuum step lies 0.41 ± 0.05 V from that of the stack with no layer, for an unknown cause. So the zero of these shifts is unsure by about that much, and those from the blank were mostly more negative than the measured ones.", "threshold_shift_of_all_cells_V": {"mean": -0.987, "standard_error": 0.062, "cells": 127, "mean_from_the_stack_with_no_layer": -0.577}, "r2SCAN": {"vacuum_step_hafnia_less_silica_eV": 0.047, "slab_gap_eV": 2.881, "highest_filled_state_shares": {"Si": 0.0, "O": 0.95, "Hf": 0.04, "Bi": 0.0}, "lowest_empty_state_shares": {"Si": 0.01, "O": 0.43, "Hf": 0.03, "Bi": 0.52}, "threshold_shift_V": -1.476, "largest_force_left_eV_per_angstrom": 0.099, "dopants": {"Bi": {"effective_coordination_number": 3.91, "oxygen_bond_angstrom": 2.214, "share_of_its_oxygens_on_Si": 0.36, "share_of_its_oxygens_on_Hf": 0.55}}, "Si_O_Si_bridges": 41, "oxygens_on_one_Si": 14, "O_O_bonds": 0}, "structure_from_the_learned_potentials": {"cell_angstrom": [10.5, 10.5, 31.0], "elements": "Si Si O O O Si O Si Si O O Si O O Si O O O O O O Si O O Si Si Si Si O O O Si O O O O Si O Si O O O O O Si O O O Si O O Si O Si O O Si O O O Si O Si O O O O O Si O Si O O O O Hf O Hf O Hf O O Hf O Hf Hf O O Hf O O O Hf O Hf O Hf O O O Hf O Hf O Hf Hf O Hf O O O O O O O O O O O O Hf O O O O Hf Hf O O Hf O O O Hf Hf Hf O Hf O O Hf O O O Bi O Bi O O Bi O O O Bi Bi Bi O Bi O Bi O Bi O O O O O O O O Bi Bi O Bi", "tags": "011011000100011110110110101111011001110111111100100100111010000011000100212111112222122221121212211111221112212111212121221212121222212221112211111111111111111111111111111111", "positions_angstrom": [[5.265, 9.789, 6.134], [7.557, 5.798, 9.188], [1.218, 5.903, 13.618], [4.364, 3.748, 6.539], [8.605, 5.21, 10.33], [1.866, 5.804, 12.124], [2.082, 4.79, 7.189], [4.171, 7.804, 8.147], [0.012, 1.104, 6.861], [3.233, 9.777, 11.877], [4.382, 6.175, 7.867], [0.307, 8.926, 5.869], [2.952, 1.602, 7.344], [1.192, 1.055, 11.878], [7.615, 8.433, 10.462], [6.899, 1.006, 12.443], [7.018, 9.945, 10.23], [5.263, 8.869, 7.511], [9.165, 0.75, 11.02], [7.685, 8.3, 12.09], [6.665, 4.502, 8.66], [3.696, 8.294, 11.327], [1.783, 2.934, 9.086], [0.81, 10.486, 5.972], [9.263, 4.679, 16.41], [8.231, 9.89, 6.106], [3.652, 7.576, 15.79], [6.37, 7.912, 13.054], [2.936, 4.582, 12.067], [3.288, 9.112, 15.465], [0.596, 0.721, 8.359], [7.533, 0.826, 10.957], [10.144, 3.16, 11.116], [3.448, 6.298, 5.498], [4.139, 8.991, 5.208], [2.082, 7.033, 16.17], [2.742, 0.775, 11.461], [7.194, 2.26, 10.202], [2.056, 1.378, 8.677], [2.547, 7.226, 11.734], [9.083, 8.297, 9.736], [3.888, 6.388, 14.645], [6.795, 7.091, 9.915], [5.348, 3.917, 13.076], [10.114, 4.549, 10.281], [3.66, 2.004, 12.034], [1.498, 8.148, 5.078], [10.365, 4.466, 8.666], [10.19, 1.696, 11.878], [6.758, 9.815, 5.448], [2.825, 8.132, 7.289], [6.081, 3.252, 9.544], [8.307, 6.558, 7.959], [2.994, 7.885, 5.681], [3.952, 8.155, 9.72], [2.855, 0.658, 9.845], [4.202, 3.572, 11.981], [8.932, 0.849, 6.498], [0.228, 5.357, 16.551], [9.318, 9.075, 5.18], [3.603, 5.219, 6.759], [0.397, 2.699, 6.75], [4.455, 2.186, 7.145], [5.073, 0.924, 6.308], [4.997, 3.822, 10.588], [0.666, 5.542, 11.031], [5.297, 2.321, 8.544], [10.45, 8.149, 7.288], [1.056, 3.74, 7.859], [5.063, 7.945, 12.114], [9.045, 8.014, 8.117], [8.076, 9.159, 7.539], [2.071, 5.644, 25.862], [3.644, 9.809, 20.253], [9.067, 5.644, 25.859], [7.855, 5.78, 19.335], [4.751, 2.453, 17.566], [3.633, 5.307, 21.703], [9.359, 3.084, 16.793], [7.302, 0.438, 21.655], [9.06, 2.835, 25.918], [2.066, 0.394, 25.868], [0.318, 1.686, 25.496], [0.322, 0.432, 23.912], [0.526, 3.104, 21.402], [9.074, 9.523, 24.399], [9.072, 0.395, 25.87], [0.317, 3.158, 24.11], [3.819, 6.934, 25.494], [0.512, 9.37, 16.988], [4.34, 7.227, 21.396], [5.569, 8.084, 25.921], [6.409, 7.877, 21.309], [5.564, 0.394, 25.855], [2.118, 4.915, 15.38], [7.327, 0.427, 23.912], [2.07, 4.272, 24.391], [9.652, 4.447, 22.075], [2.125, 4.093, 22.331], [4.074, 4.462, 19.926], [5.575, 3.085, 20.651], [8.108, 6.813, 21.378], [9.064, 4.269, 24.392], [7.305, 5.68, 23.912], [10.132, 6.418, 21.69], [3.67, 0.687, 21.732], [2.21, 7.998, 18.941], [5.562, 4.274, 24.395], [2.071, 2.836, 25.919], [7.624, 8.452, 17.17], [2.069, 8.086, 25.92], [8.873, 0.529, 17.721], [2.208, 9.625, 22.326], [3.865, 1.971, 20.132], [7.324, 8.404, 24.109], [0.361, 8.306, 21.25], [5.564, 5.642, 25.873], [8.924, 9.761, 22.312], [3.807, 0.425, 23.907], [7.082, 4.105, 19.762], [5.57, 9.515, 24.391], [5.562, 2.834, 25.919], [9.839, 5.979, 19.724], [3.82, 8.4, 24.102], [9.586, 1.586, 21.355], [3.814, 1.685, 25.488], [3.022, 3.096, 18.596], [3.816, 3.148, 24.094], [5.384, 4.36, 22.208], [7.318, 6.933, 25.496], [0.322, 8.404, 24.099], [0.324, 5.681, 23.907], [7.312, 3.154, 24.1], [0.268, 10.45, 21.718], [0.322, 6.938, 25.49], [2.071, 9.522, 24.393], [3.823, 5.677, 23.91], [2.485, 8.164, 20.91], [5.74, 9.562, 22.274], [1.797, 6.237, 21.084], [7.315, 1.688, 25.49], [9.074, 8.084, 25.922], [5.561, 1.607, 22.064], [1.757, 1.486, 21.76], [4.62, 1.673, 15.63], [6.22, 0.267, 16.677], [1.013, 8.602, 15.095], [3.803, 3.756, 15.146], [4.835, 7.34, 16.846], [5.538, 5.025, 15.008], [1.14, 3.303, 14.927], [1.25, 3.648, 19.609], [1.912, 1.799, 17.414], [5.756, 8.818, 18.112], [7.553, 2.852, 13.296], [9.491, 9.294, 18.648], [6.82, 6.415, 13.525], [2.366, 10.094, 18.289], [6.235, 8.88, 14.327], [9.102, 6.306, 13.447], [9.396, 7.829, 14.809], [0.3, 1.761, 15.95], [8.711, 4.783, 14.87], [7.231, 9.4, 20.249], [6.322, 7.088, 19.407], [9.596, 1.822, 13.378], [6.582, 2.498, 15.14], [6.886, 1.53, 19.94], [8.194, 5.348, 17.419], [2.728, 4.663, 17.348], [7.784, 9.73, 15.484], [1.291, 5.886, 18.556], [0.702, 10.409, 19.618], [7.302, 2.0, 17.87]]}, "structure_after_r2SCAN": {"cell_angstrom": [10.5, 10.5, 31.0], "elements": "Si Si O O O Si O Si Si O O Si O O Si O O O O O O Si O O Si Si Si Si O O O Si O O O O Si O Si O O O O O Si O O O Si O O Si O Si O O Si O O O Si O Si O O O O O Si O Si O O O O Hf O Hf O Hf O O Hf O Hf Hf O O Hf O O O Hf O Hf O Hf O O O Hf O Hf O Hf Hf O Hf O O O O O O O O O O O O Hf O O O O Hf Hf O O Hf O O O Hf Hf Hf O Hf O O Hf O O O Bi O Bi O O Bi O O O Bi Bi Bi O Bi O Bi O Bi O O O O O O O O Bi Bi O Bi", "tags": "011011000100011110110110101111011001110111111100100100111010000011000100212111112222122221121212211111221112212111212121221212121222212221112211111111111111111111111111111111", "positions_angstrom": [[5.265, 9.789, 6.134], [7.557, 5.792, 9.183], [1.188, 5.8, 13.569], [4.364, 3.748, 6.539], [8.604, 5.202, 10.321], [1.87, 5.743, 12.096], [2.082, 4.79, 7.189], [4.171, 7.804, 8.147], [0.012, 1.104, 6.861], [3.2, 9.732, 11.851], [4.382, 6.175, 7.867], [0.307, 8.926, 5.869], [2.952, 1.602, 7.344], [1.185, 1.031, 11.834], [7.606, 8.4, 10.455], [6.871, 0.921, 12.359], [7.02, 9.901, 10.178], [5.263, 8.869, 7.511], [9.171, 0.717, 10.955], [7.668, 8.234, 12.075], [6.665, 4.502, 8.66], [3.674, 8.25, 11.317], [1.789, 2.934, 9.079], [0.81, 10.486, 5.972], [9.178, 4.449, 16.311], [8.231, 9.89, 6.106], [3.614, 7.361, 15.678], [6.338, 7.837, 13.025], [2.942, 4.522, 12.037], [3.27, 8.902, 15.387], [0.596, 0.721, 8.359], [7.538, 0.785, 10.895], [10.118, 3.137, 11.102], [3.448, 6.298, 5.498], [4.139, 8.991, 5.208], [2.055, 6.809, 16.053], [2.736, 0.736, 11.441], [7.224, 2.231, 10.144], [2.056, 1.378, 8.677], [2.532, 7.18, 11.724], [9.081, 8.274, 9.736], [3.868, 6.217, 14.492], [6.778, 7.072, 9.894], [5.351, 3.825, 13.078], [10.106, 4.528, 10.275], [3.661, 1.951, 12.018], [1.498, 8.148, 5.078], [10.365, 4.466, 8.666], [10.177, 1.66, 11.841], [6.758, 9.815, 5.448], [2.825, 8.132, 7.289], [6.101, 3.239, 9.539], [8.307, 6.558, 7.959], [2.994, 7.885, 5.681], [3.93, 8.146, 9.708], [2.866, 0.647, 9.825], [4.211, 3.513, 11.98], [8.932, 0.849, 6.498], [0.121, 5.178, 16.398], [9.318, 9.075, 5.18], [3.603, 5.219, 6.759], [0.397, 2.699, 6.75], [4.455, 2.186, 7.145], [5.073, 0.924, 6.308], [5.024, 3.781, 10.598], [0.683, 5.506, 10.989], [5.297, 2.321, 8.544], [10.45, 8.149, 7.288], [1.056, 3.74, 7.859], [5.05, 7.89, 12.062], [9.045, 8.014, 8.117], [8.076, 9.159, 7.539], [1.843, 5.244, 25.716], [3.512, 9.431, 20.134], [8.838, 5.244, 25.713], [7.703, 5.419, 19.275], [4.722, 2.307, 17.508], [3.436, 4.941, 21.598], [9.346, 2.851, 16.642], [7.093, 0.05, 21.522], [8.831, 2.434, 25.772], [1.837, -0.007, 25.722], [0.089, 1.285, 25.35], [0.093, 0.032, 23.767], [0.341, 2.738, 21.224], [8.845, 9.123, 24.253], [8.843, -0.005, 25.724], [0.088, 2.758, 23.964], [3.59, 6.534, 25.348], [0.447, 9.134, 16.81], [4.16, 6.847, 21.252], [5.34, 7.684, 25.776], [6.216, 7.493, 21.196], [5.336, -0.007, 25.709], [2.088, 4.703, 15.284], [7.098, 0.026, 23.766], [1.841, 3.871, 24.245], [9.48, 4.089, 21.869], [1.914, 3.726, 22.179], [3.891, 4.11, 19.814], [5.374, 2.709, 20.513], [7.914, 6.424, 21.269], [8.836, 3.869, 24.247], [7.076, 5.28, 23.766], [9.968, 6.082, 21.599], [3.466, 0.327, 21.603], [2.025, 7.682, 18.803], [5.333, 3.873, 24.249], [1.843, 2.436, 25.773], [7.542, 8.229, 17.04], [1.84, 7.686, 25.774], [8.81, 0.246, 17.616], [2.003, 9.253, 22.18], [3.661, 1.593, 19.971], [7.095, 8.004, 23.964], [0.155, 7.981, 21.053], [5.336, 5.242, 25.727], [8.715, 9.39, 22.167], [3.578, 0.024, 23.761], [6.902, 3.736, 19.637], [5.341, 9.115, 24.245], [5.333, 2.434, 25.773], [9.682, 5.657, 19.624], [3.591, 8.0, 23.956], [9.409, 1.212, 21.16], [3.585, 1.284, 25.342], [2.888, 2.794, 18.462], [3.587, 2.748, 23.948], [5.175, 3.97, 22.074], [7.09, 6.533, 25.35], [0.093, 8.004, 23.954], [0.095, 5.281, 23.761], [7.083, 2.754, 23.954], [0.069, 10.092, 21.581], [0.093, 6.537, 25.344], [1.842, 9.122, 24.247], [3.594, 5.277, 23.764], [2.314, 7.819, 20.771], [5.537, 9.173, 22.134], [1.609, 5.913, 21.004], [7.086, 1.287, 25.344], [8.845, 7.684, 25.776], [5.344, 1.23, 21.921], [1.563, 1.125, 21.637], [4.602, 1.499, 15.586], [6.158, 0.104, 16.646], [0.982, 8.34, 14.943], [3.808, 3.607, 15.098], [4.786, 7.039, 16.729], [5.511, 4.925, 15.032], [1.143, 3.094, 14.794], [1.083, 3.286, 19.437], [1.896, 1.488, 17.199], [5.706, 8.531, 18.045], [7.499, 2.744, 13.275], [9.463, 8.973, 18.469], [6.771, 6.334, 13.489], [2.292, 9.778, 18.168], [6.177, 8.802, 14.285], [9.008, 6.161, 13.4], [9.345, 7.674, 14.74], [0.258, 1.533, 15.763], [8.586, 4.611, 14.79], [7.03, 9.014, 20.112], [6.167, 6.729, 19.27], [9.575, 1.742, 13.334], [6.575, 2.31, 15.097], [6.708, 1.158, 19.817], [8.092, 5.045, 17.349], [2.571, 4.388, 17.246], [7.729, 9.626, 15.458], [1.118, 5.568, 18.464], [0.613, 10.105, 19.455], [7.27, 1.767, 17.837]]}, "run_times": ["melt and quench of 2 cells with the learned potential PET-MAD, 64 runs (174 atoms): 2,103 to 5,799 s each on 4 vCPUs (AMD EPYC, Intel Xeon).", "r²SCAN relaxation, 127 runs (174 atoms): 125 to 728 s each on 16 vCPUs (AMD EPYC, Intel Xeon).", "HSE06 single point, 4 runs (174 atoms): 515 to 901 s each on 16 vCPUs (AMD EPYC)."]}